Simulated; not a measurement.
{"formula": "LaFe6Ga6", "space_group": "Immm", "property": "a calculation that gave no result", "of": {"calculation": "magnetocrystalline anisotropy", "settings": {"functional": "r2SCAN", "self-consistent": false}}, "method": {"name": "magnetocrystalline anisotropy, for the crystal as relaxed in r²SCAN", "program": "dft"}, "notes": ["The remaining notes are on the crystal's structure and ground state.", "r²SCAN puts the magnetic metals Cr, Fe and Co too low in energy beside many of their compounds, so one that has been made can seem unstable, most of all where that element is among its competing phases.", "r²SCAN can give a metal moments that are too large, or that the real one lacks, and can choose the wrong order."], "structure": {"cell": {"a": 5.032, "b": 8.749, "c": 8.765}, "sites": [["La", "2a", 0, 0, 0], ["Fe", "4h", 0, 0.2582, 0.5], ["Fe", "8k", 0.25, 0.25, 0.25], ["Ga", "4g", 0, 0.338, 0], ["Ga", "4i", 0, 0, 0.3503], ["Ga", "4j", 0.5, 0, 0.2024]], "relaxed_in": "r²SCAN", "starting_structure": "a calculated one from the Alexandria database"}, "ground_state": {"method": "r²SCAN", "program": "dft", "energy_above_hull_meV_per_atom": 77, "magnetic_order": "ferromagnetic"}, "notes_on_the_results": {"notes": ["The anisotropy is not settled, since the spins' response to spin–orbit coupling comes out unstable. An unstable response may be the method's fault, or the calculated collinear order may be no minimum."]}, "run_times": {"this_calculation": ["r²SCAN single point with force-theorem magnetic anisotropy, stopped by an error, 3 runs (13 atoms, 300 k-points, spin-polarised): 68 s to 2.6 min each on 16 vCPUs, summing to 5.1 min."]}}